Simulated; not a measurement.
{"formula": "CeRhAs", "space_group": "Cmcm", "property": "the elastic constants, and the bulk, shear and Young's moduli", "method": {"name": "small strains, starting from the crystal as relaxed in vdW-DF2", "program": "VASP 6.6.1", "run_in": "vdW-DF2", "as_run": ["VASP strained the relaxed crystal, in vdW-DF2."], "in_general": "The cell is strained slightly along each independent direction, its atoms are relaxed, and the elastic constants are read from the stresses, in the ground state's own method and magnetic order. The moduli are Hill's means for a dense polycrystal at 0 K. They say how a perfect crystal gives at first, and nothing of when it yields or breaks. Our DFT code, VASP or ABINIT gives the forces and stresses, and our own scripts fit the constants to them. Outside our DFT code they also relax the atoms, and they correct VASP's stress for its cutoff."}, "notes": ["VASP strained the relaxed crystal, in vdW-DF2."], "values": {"bulk_modulus_in_GPa": null, "shear_modulus_in_GPa": null, "Young's_modulus_in_GPa": null}, "structure": {"cell": {"a": 4.285, "b": 7.91, "c": 8.054}, "sites": [["Ce", "4a", 0, 0, 0], ["Rh", "4c", 0, 0.3523, 0.25], ["As", "4c", 0, 0.6741, 0.25]], "relaxed_in": "vdW-DF2", "starting_structure": "a measured one from the Crystallography Open Database"}, "notes_on_the_results": {"notes": ["Stiffness: no result. A strained cell's calculation didn't finish."]}, "run_times": {"this_calculation": ["The learned potential PET-OMat, finite-difference Hessian to precondition DFT's relaxation (12 atoms): 13 s on 4 vCPUs (AMD EPYC).", "VASP, vdW-DF2 relaxation in a fixed cell for the elastic constants, unfinished (12 atoms, 784 k-points, spin-polarised): 11 h on 16 vCPUs (AMD EPYC).", "Together these used 171 vCPU-hours."]}}